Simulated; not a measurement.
{"formula": "SrCa4P8", "space_group": "C2/m", "property": "point defect", "of": {"defect": "C on P's site", "site": ["P", "4i", 0.4486, 0, 0.3386]}, "method": {"name": "HSE06 supercell at one k-point, with the atoms held where r²SCAN left them after a search in PBEsol, and corrected for its size", "program": "VASP 6.6.1, with our DFT code for the band gap and the permittivities, and pydefect 0.10.1 for the correction", "known_error": "Only two deep acceptors' levels were checked, which were 0.06 and 0.13 eV deeper than measured; it binds localised holes less deeply than our study in r²SCAN, by up to 2 eV in the widest gaps."}, "notes": ["VASP then ran HSE06 on six of the defect's structures and on the perfect cell, with the atoms held. Those are the states that were stable in r²SCAN or might become so, and the hybrid hasn't tested any other charge. The valence-band top is the perfect cell's highest level, moved by r²SCAN's step from its k-point to the true top, and the gap of 1.9 eV is HSE06's by our DFT code.", "Only the nearest neighbours are listed, so longer bonds may be left out.", "The remaining notes are on the crystal's structure and ground state.", "The gap in r²SCAN is typically 20 to 30% too narrow, by our tests."], "caution": "Some of these results are doubtful; see the notes after them.", "structure": {"cell": {"a": 6.993, "b": 11.929, "c": 7.545, "beta": 107.18}, "sites": [["Sr", "2a", 0, 0, 0], ["Ca", "4g", 0, 0.3262, 0], ["Ca", "4h", 0, 0.1645, 0.5], ["P", "4i", 0.2805, 0, 0.7425], ["P", "4i", 0.4486, 0, 0.3386], ["P", "8j", 0.2221, 0.3453, 0.7332]], "relaxed_in": "r²SCAN", "starting_structure": "a calculated one, made by putting other elements into a structure from the Materials Project or the Crystallography Open Database and relaxing it with the learned potential PET-OMat"}, "values": {"host_band_gap_eV": 1.87, "stable_charges": [3, 1, 0, -1], "transition_levels": [{"charges": "+3/+1", "above_valence_band_eV": 0.28, "below_conduction_band_eV": 1.59}, {"charges": "+1/0", "above_valence_band_eV": 0.41, "below_conduction_band_eV": 1.46}, {"charges": "0/-1", "above_valence_band_eV": 0.7, "below_conduction_band_eV": 1.17}]}, "ground_state": {"method": "r²SCAN", "program": "our DFT code", "energy_above_hull_meV_per_atom": 7, "magnetic_order": "none"}, "notes_on_the_results": {"notes": ["Charges from +3 to −1 were calculated, in a supercell of 52 atoms whose images lie 11.0 Å apart. There, at one mean-value k-point, away from Γ, VASP relaxed 20 defect structures with PBEsol, and then, with r²SCAN, the best at each charge that the defect held. A relaxation stops, often at its first step in the second functional, once it is predicted to gain under 4 meV more in the first or 8 meV in the second, and that gain is counted. One that runs out of steps may have up to 50 meV left. The size correction (after Kumagai and Oba) uses a static permittivity of 14.0 to 15.9 by axis. Of three sites it is on the one that is lowest at a charge of −1, by 0.12 and 0.14 eV in PBEsol. Its other charges were started only there, and on another site its levels may differ.", "As the Fermi level rises through the gap, the defect's charge goes from +3 to +1, then 0, then −1. (+3/+1) lies 0.28 eV above the valence-band top and 1.59 eV below the conduction-band bottom. It takes more than one electron at once (negative U), and there the charge +2 lies 0.21 eV higher. (+1/0) lies 0.41 eV above the valence-band top and 1.46 eV below the conduction-band bottom. (0/−1) lies 0.70 eV above the valence-band top and 1.17 eV below the conduction-band bottom.", "Counting from the valence-band top, the study from r²SCAN's energies, in the same gap, has (+3/+2) at 0.10 eV; (+2/+1) at 0.15 eV; (+1/0) at 0.60 eV; (0/−1) at 0.71 eV. That study's energy at a charge of 0 isn't plain r²SCAN's, whose self-interaction tends to spread a carrier. The trapped hole's energy is taken from its orbital, as calculated in the same structure without that carrier.", "At a charge of −1, it has 4 P at 1.93 to 1.96 Å, where P had 4 P at 2.16 to 2.33 Å. At a charge of 0, with one unpaired electron and 72% of the atoms' spin on two P, it has 4 P at 1.89 to 1.93 Å, where P had 4 P at 2.16 to 2.33 Å. At a charge of +1, it has 3 P at 1.82 Å, where P had 4 P at 2.16 to 2.33 Å (of which 1 P is now 3.25 Å away), and lies 0.5 Å off the site. At a charge of +3, it has 4 P at 1.80 to 1.91 Å, where P had 4 P at 2.16 to 2.33 Å (of which 1 P is now 3.28 Å away), and lies 1.4 Å off the site, and one P atom has moved 1.6 Å towards the defect's site.", "With self-interaction taken out, the study in r²SCAN traps a hole 0.71 eV from the valence-band top, at a charge of 0. Methods can differ by half an eV or more on such a carrier, even on one structure.", "That near the valence-band top, and at so high a charge, (+3/+1) may not lie in the gap at all, given the error of the correction for the cell's size."]}, "run_times": {"this_property": ["Our DFT code, r²SCAN single point (13 atoms, 32 k-points): 6 s on 4 vCPUs (AMD EPYC).", "Our DFT code, HSE06 single point with band energies (13 atoms, 63 k-points, bands at 6 k-points): 4.2 min on 16 vCPUs (AMD EPYC).", "Our DFT code, r²SCAN single point with band energies (13 atoms, 63 k-points, bands at 4 k-points): 9 s on 4 vCPUs (AMD EPYC).", "Our DFT code, r²SCAN DFPT Γ-point phonons, permittivity and Born charges with their ground state (13 atoms, 84 k-points, further k-points of its own for the field's response): 66 s on 16 vCPUs (AMD EPYC).", "pydefect, finite-size charge corrections, 37 runs: 2 to 4 s each on 4 vCPUs, summing to 1.7 min.", "Its runs, timed or not, include those on the perfect crystal, and the semilocal search for the defect's structures."]}}